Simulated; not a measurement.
{"formula": "SrAuAl", "space_group": "P-6m2", "property": "plasma frequency and Fermi velocity", "method": {"name": "r²SCAN", "program": "The DFT code and BoltzTraP2 26.3.1", "known_error": "In our tests on 28 metals, its plasma frequencies missed the measured ones by 13% in the median and were mostly too high, most of all in the magnets Fe and FeSn, at 1.7 and 2.6 times the measured."}, "notes": ["BoltzTraP2 interpolated the bands from 216 irreducible k-points. The sums over the Fermi surface are at 300 K, without spin–orbit coupling. The plasma frequency is Drude's, unscreened. All electrons are taken to have one mean free path λ, which isn't calculated. Correlations that make electrons heavier are left out."], "caution": "The crystal's structure or ground state is in some doubt; see the notes after the results.", "structure": {"cell": {"a": 4.504, "c": 4.424}, "sites": [["Sr", "1a", 0, 0, 0], ["Au", "1d", "1/3", "2/3", 0.5], ["Al", "1f", "2/3", "1/3", 0.5]], "relaxed_in": "r²SCAN", "starting_structure": "a calculated one from the Alexandria database"}, "values": {"plasma_frequency_eV": 5.54, "rms_fermi_velocity_1e5_m_per_s": 7.27, "resistivity_times_mean_free_path_1e-16_ohm_m2": 12.4, "lowest_plasma_frequency_eV": 4.92, "highest_plasma_frequency_eV": 5.82, "resistivity_times_mean_free_path_along_best_axis_1e-16_ohm_m2": 12.2, "resistivity_times_mean_free_path_along_worst_axis_1e-16_ohm_m2": 12.8}, "ground_state": {"method": "r²SCAN", "program": "dft", "energy_above_hull_meV_per_atom": 48, "magnetic_order": "none"}, "notes_on_the_results": {"notes": ["The plasma frequency is 5.82 eV in the ab plane and 4.92 along c, with a root mean square of 5.54. On their own k-mesh, these sums have 0.58 states per eV and atom at the Fermi level.", "The resistivity times λ is 12.2 × 10⁻¹⁶ Ω m² in the ab plane and 12.8 along c, with a harmonic mean of 12.4.", "The remaining notes are on the crystal's structure and ground state.", "The crystal lies 48 meV per atom above another structure of this formula, one from Alexandria in space group P2_13."]}, "run_times": {"this_property": ["r²SCAN single point with band energies, 3 runs (3 atoms, 9×9×9 k-mesh): from 9 s (bands at 84 k-points) to 20 s (bands at 320 k-points) on 4 vCPUs (Intel Xeon), summing to 39 s.", "BoltzTraP2, band interpolation and Boltzmann transport, 2 runs (3 atoms, 4 bands): 9 s (84 irreducible k-points) and 10 s (216 irreducible k-points) on 4 vCPUs (Intel Xeon).", "Together these used 3.9 vCPU-minutes."]}}